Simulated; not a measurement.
{"formula": "FrFe(SO4)2", "space_group": "P-3", "property": "relaxed structure and formation energy", "method": {"name": "r²SCAN+U (U = 2.5 eV on Fe)", "program": "dft", "known_error": "On oxides and halides with a U in our tests, it missed measured formation enthalpies by 0.03 eV per atom and volumes by 1% on average."}, "notes": ["DFT took every step of the relaxation. No distortion of lower symmetry was looked for, except any that an order of spins or orbitals brings, so the crystal may be unstable against one.", "The values with spin–orbit coupling rest on a further run, with no atom moved and the spins started along c. All the others leave it out.", "The hull is built from a list of measured and predicted phases of these elements, in the same method. Most of those were relaxed by a learned potential and then loosely by DFT, which in a few left the potential's cell as it was.", "The energies of the metals with a U, and of O₂, F₂ and Cl₂, each have a shift that is fitted to measured formation enthalpies.", "A label such as O1 counts that element's sites, in the structure's order.", "Our list of phases has no other structure of this formula, so none was compared.", "Nearly all the compounds of Fr from which the hull is built are copies of like elements' compounds, so a missing competing phase is likelier than usual.", "Francium has no stable isotope, so this crystal is radioactive.", "Its gap is called direct or indirect in the zone of the magnetic cell, which is twice as large as the crystal's primitive cell and folds its bands.", "In our tests on oxides, the gap in r²SCAN with a U missed measured ones by 0.5 eV on average, and was about as often too wide as too narrow.", "r²SCAN+U can choose the wrong magnetic order, or give one to a crystal that really has none."], "structure": {"cell": {"a": 4.927, "c": 9.048}, "sites": [["Fr", "1a", 0, 0, 0], ["Fe", "1b", 0, 0, 0.5], ["S", "2d", "1/3", "2/3", 0.3149], ["O", "2d", "1/3", "2/3", 0.1542], ["O", "6g", 0.0765, 0.3612, 0.37]], "relaxed_in": "r²SCAN+U (U = 2.5 eV on Fe)", "before_relaxation": {"source": "a guess, made by putting other elements into another crystal's structure, with its cell estimated from like compounds, by learned potentials and a fit to DFT's volumes", "space_group": "P-3", "cell": {"a": 4.996, "c": 9.101}, "sites": [["Fr", "1a", 0, 0, 0], ["Fe", "1b", 0, 0, 0.5], ["S", "2d", "1/3", "2/3", 0.3157], ["O", "2d", "1/3", "2/3", 0.1554], ["O", "6g", 0.0878, 0.3602, 0.3708]]}}, "values": {"formation_energy_eV_per_atom": -1.783, "energy_above_hull_meV_per_atom": 0, "band_gap_eV": 2.6, "gap_is_direct": true, "least_direct_gap_eV": 2.6, "density_g_per_cm3": 4.11, "volume_Å3_per_atom": 15.85, "magnetic_order": "antiferromagnetic", "kind_of_order_is_decided_in_this_method": true, "net_moment_μB_per_formula_unit": 0.0, "formation_energy_with_spin_orbit_eV_per_atom": -1.782, "band_gap_with_spin_orbit_eV": 2.57, "dimensions_of_bonding": 3, "is_polar": false, "nearest_neighbours_Å": {"S–O": 1.45, "Fe–O": 2.01, "Fr–O": 3.17}, "neighbours": {"Fr": "6 O at 3.17 Å [FrO₆ octahedron, angles 78 to 102°; 6 more O at 3.72 Å]", "Fe": "6 O at 2.01 Å [FeO₆ octahedron]", "S": "4 O (1 at 1.45 and 3 at 1.49 Å)", "O1": "1 S at 1.45 Å and 3 Fr at 3.17 Å", "O2": "1 S at 1.49 Å and 1 Fe at 2.01 Å (S–O–Fe 141°)"}, "lowest_mixture_of_other_formulas": [{"formula": "Fe2(SO4)3", "space_group": "R-3", "share_of_atoms": 0.708, "formation_energy_eV_per_atom": -1.604, "structure_is_from": "the Materials Project"}, {"formula": "Fr2SO4", "space_group": "Pnma", "share_of_atoms": 0.292, "formation_energy_eV_per_atom": -2.073, "structure_is_by_analogy": true}], "energy_above_that_mixture_meV_per_atom": -42}, "notes_on_the_results": {"notes": ["Through its 6 O, Fe shares corners with 6 S. Through its 4 O, S shares corners with 3 Fe. That count leaves out Fr.", "The formation energy is relative to bcc Fr (a calculated form, as the solid has never been made), Fe's fitted energy, orthorhombic S₈ and O₂'s fitted energy.", "The relaxed crystal is itself among the listed phases, one built by analogy with a form of CsFeS₂O₈.", "Occupations of the d shells' natural orbitals, out of 1 for each spin, with U = 2.5 eV on Fe: Fe, majority 0.99 × 5 and minority 0.21 × 2, 0.11, 0.08 × 2."]}, "run_times": {"relaxation_and_ground_state": ["r²SCAN+U single point, 6 runs: from 9 s (12 atoms, 75 k-points, light settings) to 58 s (12 atoms, 75 k-points, spin-polarised) on 4 vCPUs, summing to 2.4 min.", "r²SCAN+U single point, 5 runs (spin-polarised): from 12 s (12 atoms, 243 k-points) to 71 s (24 atoms, 128 k-points) on 16 vCPUs (AMD EPYC), summing to 2.1 min.", "r²SCAN+U relaxation (12 atoms, 75 k-points, spin-polarised, 7 steps): 24 s on 16 vCPUs (AMD EPYC).", "r²SCAN+U single point with band energies, 3 runs (24 atoms, spin-polarised): from 20 s (16 k-points, bands at 11 k-points) to 1.7 min (128 k-points, bands at 14 k-points) on 16 vCPUs, summing to 3.7 min.", "r²SCAN+U+SOC single point with band energies (24 atoms, 16 k-points, bands at 11 k-points): 94 s on 16 vCPUs (AMD EPYC).", "Together these used 2.2 vCPU-hours."]}}